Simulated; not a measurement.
{"formula": "Y4CAsSe2", "space_group": "P2/m", "property": "plasma frequency and Fermi velocity", "method": {"name": "r²SCAN", "program": "The DFT code and BoltzTraP2 26.3.1", "known_error": "In our tests on 28 metals, its plasma frequencies missed the measured ones by 13% in the median and were mostly too high, most of all in the magnets Fe and FeSn, at 1.7 and 2.6 times the measured."}, "notes": ["BoltzTraP2 interpolated the bands from 330 irreducible k-points. The sums over the Fermi surface are at 300 K, without spin–orbit coupling. The plasma frequency is Drude's, unscreened. All electrons are taken to have one mean free path λ, which isn't calculated. Correlations that make electrons heavier are left out."], "values": {"plasma_frequency_eV": 3.57, "rms_fermi_velocity_1e5_m_per_s": 6.81, "resistivity_times_mean_free_path_1e-16_ohm_m2": 26.9, "lowest_plasma_frequency_eV": 3.28, "highest_plasma_frequency_eV": 3.77, "resistivity_times_mean_free_path_along_best_axis_1e-16_ohm_m2": 25.3, "resistivity_times_mean_free_path_along_worst_axis_1e-16_ohm_m2": 30.1}, "structure": {"cell": {"a": 6.895, "b": 3.927, "c": 6.984, "beta": 108.87}, "sites": [["Y", "2m", 0.2331, 0, 0.7786], ["Y", "2n", 0.2184, 0.5, 0.2132], ["C", "1a", 0, 0, 0], ["As", "1e", 0.5, 0.5, 0], ["Se", "1f", 0, 0.5, 0.5], ["Se", "1g", 0.5, 0, 0.5]], "relaxed_in": "r²SCAN", "starting_structure": "a calculated one from the Alexandria database"}, "ground_state": {"method": "r²SCAN", "program": "dft", "energy_above_hull_meV_per_atom": 37, "magnetic_order": "none"}, "notes_on_the_results": {"notes": ["The plasma frequency is 3.77 eV along b, 3.65 at 16° from the normal to the bc plane and 3.28 at 16° from c, with a root mean square of 3.57. On their own k-mesh, these sums have 0.24 states per eV and atom at the Fermi level.", "The resistivity times λ is 25.3 × 10⁻¹⁶ Ω m² along b, 25.6 at 12° from the normal to the bc plane and 30.1 at 12° from c, with a harmonic mean of 26.9."]}, "run_times": {"this_property": ["r²SCAN single point with band energies, 3 runs (8 atoms, 250 k-points): from 6 s (bands at 113 k-points) to 13 s (bands at 320 k-points) on 16 vCPUs (AMD EPYC), summing to 31 s.", "BoltzTraP2, band interpolation and Boltzmann transport, 2 runs (8 atoms, 2 bands): 3 s (113 irreducible k-points) and 3 s (330 irreducible k-points) on 4 vCPUs (AMD EPYC).", "Together these used 8.7 vCPU-minutes."]}}